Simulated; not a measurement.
{"formula": "SrYOsO6", "space_group": "P-31c", "property": "band gap", "method": {"name": "HSE06, without phonons or spin–orbit coupling", "program": "dft", "known_error": "In our one test on a magnet of a 4d or 5d metal HSE06's gap was about 2 eV wider than the measured one, and in 44 magnetic insulators of 3d metals it missed by 0.7 eV on average."}, "notes": ["HSE06 with spin–orbit coupling isn't set up here for magnets.", "Spin–orbit coupling, which is left out, may change this gap.", "An atomic sphere holds only a third to three quarters of a 4d or 5d ion's spin.", "The remaining notes are on the crystal's structure and ground state.", "Without a U, r²SCAN can turn an insulating oxide or halide with moments into a metal.", "The magnetic orders were compared without spin–orbit coupling, which is strong on Os, and can change which is lowest.", "r²SCAN can give a metal moments that are too large, or that the real one lacks, and can choose the wrong order."], "caution": "Some of these results are doubtful; see the notes after them.", "values": {"band_gap_eV": 0.73, "gap_type": "direct", "valence_top_at": "Γ", "conduction_bottom_at": "Γ", "least_direct_gap_eV": 0.73, "band_gap_with_spin_orbit_eV": null, "sizes_of_the_largest_moments_within_atomic_spheres_μB": {"Os": 0.44}}, "structure": {"cell": {"a": 5.54, "c": 10.205}, "sites": [["Sr", "2b", 0, 0, 0], ["Y", "2c", "1/3", "2/3", 0.25], ["Os", "2d", "2/3", "1/3", 0.25], ["O", "12i", 0.0479, 0.3924, 0.6452]], "relaxed_in": "r²SCAN", "starting_structure": "a calculated one from the Alexandria database"}, "ground_state": {"method": "r²SCAN", "program": "dft", "energy_above_hull_meV_per_atom": 68, "band_gap_eV": 0.0, "band_gap_with_spin_orbit_eV": 0.0, "magnetic_order": "ferromagnetic"}, "notes_on_the_results": {"notes": ["Both edges belong to the majority spin.", "HSE06 can hold up moments and open a false gap in a compound of a 4d or 5d metal that is really a metal, as many ruthenates and molybdates are.", "The structure was relaxed as a metal's, since r²SCAN leaves it no gap.", "The remaining notes are on the crystal's structure and ground state.", "A distortion to a lower symmetry strains the crystal by up to 0.2% and shifts atoms by up to 0.01 Å, which is averaged out in the structure that is given."]}, "run_times": {"this_property": ["HSE06 single point with band energies, 2 runs (18 atoms, 75 k-points, spin-polarised): 2.3 min (bands at 14 k-points) and 2.9 min (bands at 5 k-points) on 16 vCPUs (Intel Xeon).", "HSE06 single point with band energies (18 atoms, 75 k-points, bands at 14 k-points, spin-polarised): 3.8 min on 32 vCPUs (Intel Xeon).", "PBEsol+U single point, 2 runs (18 atoms, 12 k-points, spin-polarised): 15 to 17 s each on 4 vCPUs (Intel Xeon).", "PBEsol+U search for the lowest filling of the orbitals (18 atoms, 12 k-points, spin-polarised, light settings): 5.5 min on 4 vCPUs (Intel Xeon).", "Together these used 3.8 vCPU-hours."]}}